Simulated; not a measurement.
{"material": "amorphous SiO₂/largely crystalline HfO₂ with an oxide layer of 50% Mo and 50% Ti", "family": "dipole layers between amorphous silica and largely crystalline hafnia", "design": {"dopant": "Mo", "codopant": "Ti", "share": 50}, "added_cations_1e14_per_cm2": {"Mo": 3.63, "Ti": 3.63}, "method": "Learned potentials made this structure. NEP89 quenched the two films, and PET-MAD relaxed them, and then, with every mass set to 25 u, melted the middle of the stack at 5000 K, held it at 3200 K for 4.5 ps, cooled it to 1400 K in 9 ps and then to 100 K, and relaxed it. r²SCAN at 500 eV (PAW, Γ point, dipole correction) then relaxed it for up to 12 steps, towards 0.12 eV/Å. Atoms tagged 0 stayed where the potentials put them, and those tagged 2 moved as one body. The undoped stacks' and crystalline oxides' values were calculated beforehand in the DFT code, with the same PAW files. A threshold shift is the vacuum step of a blank, which is the same stack with a layer of HfO₂, less this stack's.", "check_against_measurements": "This method missed its check: for six elements, differences between mean shifts were 0.32 V off, where 0.25 was allowed and predicting no change gives 0.44. That supports a large change's direction, and not its size. The other quantities are unchecked. No measured shift was compared for Mo. Measured with Ti alone, in other stacks: about +0.25 V for 1 nm of its oxide (Maeng et al., Applied Physics Letters 96, 082905, 2010).", "limits": "There is no silicon channel, gate metal or fixed charge, and the layer was put at the interface by hand. The potentials have no explicit long-range electrostatics. PET-MAD's energies favour large dipoles more than r²SCAN's do, so it probably exaggerates differences between layers. The slab's free faces can set its gap. The melt's height is fixed by an assumed volume for each oxide, which the added thickness mostly repeats.", "note": "This is one small glass. Its step scatters from glass to glass by 0.6 to 1.2 V, depending on the layer, so only the mean of many is a prediction. A state's shares are as the DFT code divides it among the atoms, and another division would give other shares.", "zero_of_the_shifts": "The blank only adds HfO₂ to HfO₂, which should shift nothing, yet its vacuum step lies 0.26 ± 0.05 V from that of the stack with no layer, for an unknown cause. So the zero of these shifts is unsure by about that much, and those from the blank were mostly more negative than the measured ones.", "threshold_shift_of_all_cells_V": {"mean": -0.268, "standard_error": 0.067, "cells": 127, "mean_from_the_stack_with_no_layer": -0.002}, "r2SCAN": {"vacuum_step_hafnia_less_silica_eV": -2.108, "slab_gap_eV": 2.965, "highest_filled_state_shares": {"Si": 0.02, "O": 0.94, "Hf": 0.0, "Mo": 0.01, "Ti": 0.03}, "lowest_empty_state_shares": {"Si": 0.01, "O": 0.35, "Hf": 0.04, "Mo": 0.58, "Ti": 0.02}, "threshold_shift_V": 0.196, "largest_force_left_eV_per_angstrom": 0.118, "dopants": {"Mo": {"effective_coordination_number": 3.97, "oxygen_bond_angstrom": 1.787, "share_of_its_oxygens_on_Si": 0.18, "share_of_its_oxygens_on_Hf": 0.41}, "Ti": {"effective_coordination_number": 4.33, "oxygen_bond_angstrom": 1.872, "share_of_its_oxygens_on_Si": 0.18, "share_of_its_oxygens_on_Hf": 0.53}}, "Si_O_Si_bridges": 44, "oxygens_on_one_Si": 8, "O_O_bonds": 0}, "structure_from_the_learned_potentials": {"cell_angstrom": [10.5, 10.5, 30.0], "elements": "Si Si O O O O Si Si O Si Si Si O O Si O O O O O Si Si Si O Si Si O O Si Si O Si O O O O O Si Si O O O O O O O O O O O Si O Si O O O Si O O O Si O O O O O O O O Si Si O O O O O O O O Hf Hf O Hf Hf O O Hf O O Hf Hf O O O Hf O O O O O O O Hf O O Hf Hf Hf Hf O O Hf Hf O O O Hf Hf O O O O O O Hf O O Hf Hf O O O O Hf O O Hf O O O Hf O Hf O O O O O Mo Mo O Ti O O Ti O O Mo O O O O Mo O Ti O Ti O O O O O", "tags": "0101000101110111110101010110000011101111000110111011010110100001100110101222221122222221122112121212111111122221122122211121221212122111112211111111111111111111111111111111", "positions_angstrom": [[0.085, 1.847, 6.323], [1.068, 8.187, 9.356], [5.733, 1.923, 8.985], [1.403, 2.843, 11.652], [9.48, 2.924, 5.692], [9.494, 8.159, 6.263], [8.336, 3.964, 6.318], [1.105, 8.648, 13.93], [6.788, 7.422, 6.033], [2.852, 2.372, 11.113], [6.79, 2.138, 10.264], [2.415, 9.863, 11.653], [6.843, 3.628, 5.744], [3.271, 6.531, 11.407], [4.37, 7.7, 11.244], [8.724, 4.082, 15.449], [5.673, 7.312, 12.041], [10.031, 8.984, 13.997], [8.656, 5.58, 6.214], [7.624, 8.179, 13.468], [0.212, 9.227, 6.614], [0.25, 3.906, 11.24], [4.4, 2.756, 8.59], [2.665, 4.199, 18.97], [8.275, 7.118, 6.695], [8.764, 6.981, 9.744], [1.439, 9.049, 10.659], [4.267, 8.167, 5.251], [3.259, 9.254, 6.002], [3.869, 7.798, 8.37], [1.657, 8.867, 5.89], [5.261, 3.991, 6.005], [4.235, 2.895, 14.575], [8.498, 5.445, 10.114], [1.383, 7.329, 13.052], [4.216, 2.88, 5.38], [4.949, 6.512, 17.417], [9.68, 5.378, 15.709], [7.249, 7.274, 12.222], [3.396, 3.158, 9.795], [1.594, 2.156, 5.774], [10.28, 0.24, 6.127], [2.362, 7.375, 8.798], [4.772, 7.901, 9.687], [3.817, 9.095, 11.81], [8.092, 7.309, 8.315], [6.871, 3.666, 10.86], [2.724, 0.779, 10.952], [8.293, 1.795, 9.673], [3.715, 9.208, 7.572], [8.053, 4.615, 11.432], [8.043, 7.837, 10.913], [5.203, 6.975, 5.93], [7.586, 5.705, 12.517], [8.313, 3.641, 7.899], [10.171, 8.763, 17.618], [8.754, 8.208, 14.602], [0.012, 2.103, 7.924], [10.356, 7.193, 9.69], [4.516, 6.73, 7.37], [3.172, 1.799, 6.051], [5.078, 5.465, 5.305], [3.427, 1.845, 7.662], [0.935, 5.342, 11.475], [10.298, 3.628, 9.73], [3.462, 0.288, 5.494], [4.916, 3.97, 7.617], [1.762, 9.926, 13.141], [6.286, 1.356, 11.606], [9.313, 2.744, 8.792], [2.075, 6.049, 12.38], [0.502, 9.185, 8.232], [1.901, 6.613, 17.848], [4.305, 4.25, 22.936], [1.828, 2.495, 24.693], [4.637, 6.0, 24.747], [9.887, 2.492, 24.748], [1.828, 5.997, 24.694], [5.629, 2.408, 21.003], [9.139, 6.042, 19.213], [3.194, 9.496, 23.22], [7.077, 9.498, 24.692], [5.782, 7.746, 24.322], [0.531, 4.242, 24.323], [4.305, 0.748, 22.937], [1.777, 7.747, 22.735], [0.53, 7.743, 24.322], [2.902, 1.093, 19.148], [5.331, 0.954, 19.053], [0.533, 0.743, 24.323], [8.445, 9.496, 23.22], [0.029, 7.282, 19.976], [7.991, 7.727, 19.118], [9.557, 0.744, 22.935], [3.962, 9.8, 19.199], [7.027, 7.743, 22.735], [3.006, 9.694, 21.114], [1.828, 9.495, 24.693], [1.421, 2.324, 14.827], [7.079, 5.998, 24.695], [8.038, 4.294, 19.13], [0.4, 9.517, 21.097], [6.696, 4.208, 20.594], [5.163, 4.002, 19.163], [7.924, 0.053, 18.922], [1.848, 7.935, 20.6], [1.618, 4.107, 20.682], [3.194, 5.999, 23.221], [5.78, 0.746, 24.323], [4.636, 9.496, 24.747], [7.075, 2.495, 24.692], [7.748, 0.069, 16.92], [9.578, 9.294, 19.554], [9.888, 5.994, 24.745], [1.777, 4.246, 22.737], [1.609, 8.34, 15.431], [8.444, 2.493, 23.221], [8.444, 5.994, 23.22], [4.634, 2.499, 24.749], [10.308, 0.725, 19.202], [0.414, 2.481, 20.814], [6.806, 2.803, 14.054], [9.555, 4.242, 22.937], [8.167, 2.362, 20.851], [3.194, 2.498, 23.22], [7.027, 0.745, 22.736], [0.106, 4.529, 19.393], [5.779, 4.247, 24.324], [9.488, 2.668, 19.248], [7.025, 4.247, 22.737], [8.126, 5.96, 21.105], [1.777, 0.748, 22.736], [9.556, 7.745, 22.933], [6.753, 7.741, 20.688], [0.734, 4.932, 15.543], [5.627, 9.404, 20.491], [6.799, 0.644, 20.546], [3.001, 2.603, 21.107], [4.306, 7.748, 22.934], [9.887, 9.493, 24.747], [1.426, 0.692, 20.556], [5.069, 8.014, 14.952], [4.011, 5.809, 19.109], [8.14, 9.45, 21.139], [1.798, 9.289, 18.997], [5.613, 6.049, 20.461], [0.421, 2.818, 17.475], [6.489, 1.268, 16.013], [5.369, 1.965, 13.25], [0.549, 1.547, 16.173], [9.186, 6.664, 14.907], [4.296, 2.422, 19.661], [3.733, 7.756, 19.574], [3.499, 9.06, 17.19], [1.384, 8.555, 17.247], [2.655, 5.943, 20.978], [5.042, 0.439, 13.825], [7.288, 2.974, 15.995], [9.447, 0.925, 15.76], [1.45, 0.181, 16.696], [8.213, 2.276, 17.5], [9.746, 5.73, 17.299], [4.96, 8.14, 16.621], [9.337, 3.814, 12.063], [2.714, 3.802, 14.804], [6.165, 4.046, 16.587], [1.386, 4.92, 17.4], [2.906, 4.381, 16.51], [8.118, 8.977, 15.839], [6.102, 9.25, 17.433], [4.039, 2.699, 12.146], [2.666, 5.032, 13.483]]}, "structure_after_r2SCAN": {"cell_angstrom": [10.5, 10.5, 30.0], "elements": "Si Si O O O O Si Si O Si Si Si O O Si O O O O O Si Si Si O Si Si O O Si Si O Si O O O O O Si Si O O O O O O O O O O O Si O Si O O O Si O O O Si O O O O O O O O Si Si O O O O O O O O Hf Hf O Hf Hf O O Hf O O Hf Hf O O O Hf O O O O O O O Hf O O Hf Hf Hf Hf O O Hf Hf O O O Hf Hf O O O O O O Hf O O Hf Hf O O O O Hf O O Hf O O O Hf O Hf O O O O O Mo Mo O Ti O O Ti O O Mo O O O O Mo O Ti O Ti O O O O O", "tags": "0101000101110111110101010110000011101111000110111011010110100001100110101222221122222221122112121212111111122221122122211121221212122111112211111111111111111111111111111111", "positions_angstrom": [[0.085, 1.847, 6.323], [1.034, 8.14, 9.334], [5.733, 1.923, 8.985], [1.46, 2.962, 11.686], [9.48, 2.924, 5.692], [9.494, 8.159, 6.263], [8.336, 3.964, 6.318], [1.221, 8.726, 13.962], [6.788, 7.422, 6.033], [2.85, 2.322, 11.144], [6.809, 2.08, 10.243], [2.312, 9.901, 11.55], [6.843, 3.628, 5.744], [3.311, 6.62, 11.411], [4.38, 7.818, 11.227], [9.002, 3.875, 15.545], [5.672, 7.547, 12.096], [10.118, 8.794, 13.984], [8.656, 5.58, 6.214], [7.723, 8.03, 13.534], [0.212, 9.227, 6.614], [0.275, 3.983, 11.262], [4.4, 2.756, 8.59], [2.818, 4.616, 19.018], [8.275, 7.118, 6.695], [8.747, 6.939, 9.734], [1.341, 8.942, 10.692], [4.267, 8.167, 5.251], [3.259, 9.254, 6.002], [3.869, 7.798, 8.37], [1.657, 8.867, 5.89], [5.261, 3.991, 6.005], [4.57, 3.027, 14.523], [8.429, 5.409, 10.092], [1.679, 7.324, 13.316], [4.216, 2.88, 5.38], [5.28, 6.524, 17.636], [9.87, 5.226, 15.798], [7.228, 7.271, 12.232], [3.49, 3.14, 9.877], [1.594, 2.156, 5.774], [10.28, 0.24, 6.127], [2.362, 7.375, 8.798], [4.799, 7.914, 9.669], [3.772, 9.235, 11.676], [8.092, 7.309, 8.315], [6.865, 3.578, 10.913], [2.448, 0.8, 10.773], [8.311, 1.769, 9.651], [3.715, 9.208, 7.572], [8.016, 4.596, 11.428], [8.068, 7.794, 10.934], [5.203, 6.975, 5.93], [7.415, 5.67, 12.46], [8.313, 3.641, 7.899], [10.357, 9.143, 17.701], [8.906, 7.935, 14.599], [0.012, 2.103, 7.924], [10.344, 7.104, 9.624], [4.516, 6.73, 7.37], [3.172, 1.799, 6.051], [5.078, 5.465, 5.305], [3.427, 1.845, 7.662], [0.935, 5.444, 11.568], [10.294, 3.633, 9.762], [3.462, 0.288, 5.494], [4.916, 3.97, 7.617], [1.728, 9.984, 13.065], [6.394, 1.232, 11.58], [9.313, 2.744, 8.792], [2.169, 6.082, 12.416], [0.502, 9.185, 8.232], [1.945, 6.918, 17.572], [4.661, 4.303, 23.129], [2.184, 2.547, 24.887], [4.993, 6.052, 24.941], [10.243, 2.545, 24.941], [2.184, 6.05, 24.888], [6.04, 2.384, 21.215], [9.454, 6.052, 19.304], [3.55, 9.549, 23.414], [7.433, 9.551, 24.885], [6.138, 7.798, 24.515], [0.887, 4.294, 24.516], [4.661, 0.8, 23.13], [2.133, 7.8, 22.928], [0.886, 7.796, 24.515], [3.28, 1.118, 19.419], [5.709, 0.923, 19.239], [0.889, 0.795, 24.517], [8.801, 9.548, 23.414], [0.394, 7.34, 20.019], [8.368, 7.786, 19.292], [9.913, 0.797, 23.129], [4.289, 9.82, 19.386], [7.383, 7.796, 22.928], [3.357, 9.706, 21.294], [2.184, 9.548, 24.887], [1.833, 2.351, 14.998], [7.435, 6.051, 24.888], [8.282, 4.336, 19.29], [0.758, 9.537, 21.336], [7.046, 4.246, 20.804], [5.419, 4.014, 19.438], [8.282, 0.014, 19.07], [2.157, 7.973, 20.798], [1.966, 4.202, 20.839], [3.55, 6.052, 23.414], [6.136, 0.798, 24.516], [4.992, 9.548, 24.941], [7.431, 2.548, 24.886], [8.441, -0.337, 17.061], [9.969, 9.336, 19.756], [10.244, 6.046, 24.939], [2.133, 4.299, 22.931], [1.728, 8.791, 15.498], [8.8, 2.546, 23.415], [8.8, 6.046, 23.414], [4.99, 2.552, 24.942], [10.642, 0.795, 19.474], [0.835, 2.536, 21.011], [7.032, 2.553, 14.122], [9.911, 4.294, 23.13], [8.534, 2.414, 21.053], [3.55, 2.551, 23.414], [7.383, 0.798, 22.93], [0.278, 4.59, 19.81], [6.135, 4.3, 24.517], [9.83, 2.732, 19.46], [7.38, 4.3, 22.931], [8.486, 6.008, 21.278], [2.133, 0.801, 22.929], [9.911, 7.797, 23.127], [7.17, 7.768, 20.883], [0.948, 4.889, 15.594], [5.979, 9.378, 20.643], [7.195, 0.619, 20.686], [3.404, 2.755, 21.273], [4.662, 7.8, 23.127], [10.243, 9.546, 24.94], [1.76, 0.729, 20.775], [5.359, 7.994, 15.14], [4.418, 5.868, 19.349], [8.509, 9.493, 21.332], [2.04, 9.344, 19.17], [5.981, 6.11, 20.675], [0.819, 2.992, 17.681], [7.228, 0.882, 16.046], [5.608, 1.85, 13.252], [0.974, 1.684, 16.406], [9.36, 6.392, 14.832], [4.724, 2.375, 19.92], [3.951, 7.776, 19.687], [3.831, 9.107, 17.37], [1.657, 8.785, 17.321], [3.034, 6.002, 21.231], [5.324, 0.399, 14.006], [7.685, 2.654, 16.165], [9.971, 0.848, 15.98], [1.955, 0.437, 17.048], [8.632, 2.281, 17.725], [9.9, 5.676, 17.374], [5.283, 8.15, 16.806], [9.349, 3.9, 12.078], [3.063, 3.854, 14.766], [6.372, 3.518, 16.722], [1.799, 5.125, 17.292], [3.282, 4.67, 16.421], [8.385, 8.556, 15.97], [6.503, 9.176, 17.58], [3.998, 2.273, 12.258], [2.828, 4.961, 13.373]]}, "run_times": ["melt and quench of 2 cells with the learned potential PET-MAD, 64 runs (172 atoms): 2,129 to 6,232 s each on 4 vCPUs (AMD EPYC, Intel Xeon).", "r²SCAN relaxation, 128 runs (172 atoms): 163 to 1,168 s each on 16 vCPUs (AMD EPYC, Intel Xeon).", "HSE06 single point, 4 runs (172 atoms): 788 to 1,011 s each on 16 vCPUs (AMD EPYC)."]}